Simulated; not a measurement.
{"material": "amorphous Sn₇₁In₂₉ oxide", "nominal_atomic_percent": {"In": 10.16, "O": 64.97, "Sn": 24.87}, "how_its_cells_were_made": "The learned potential PET-MAD-S 1.6 cooled 6 melts of about 99 atoms (starting temperature 3400 to 4300 K) at 75 to 95 K/ps, with its pressure corrected to DFT's, to 45% of their starting temperature, and then to 300 K in a few ps. VASP, in r²SCAN+rVV10 without spin, then relaxed each glass's atoms and volume at 0 K. Springs kept the hot anions from pairing. So fast a quench leaves more disorder than a real glass has, and the composition may really crystallise or unmix.", "cells": 6, "density": {"method": "The volume that VASP's r²SCAN+rVV10 gave after the learned potential's quench.", "known_error": "It was 4% from the measured density (root mean square) in 45 oxide glasses and dense films.", "g_per_cm3": 6.75}, "thermal_conductivity": {"method": "Calculated by the harmonic theory of Allen and Feldman, in r²SCAN+rVV10 without spin, by our plane-wave PAW DFT code. That relaxed each cell's atoms again at its volume, to 0.003 eV/Å, and found its force constants by perturbation theory, at 500 eV and Γ. They were interpolated to 4×4×4 wavevectors, with the long-ranged forces of the Born charges. A mode's diffusivity sums its couplings to the others by the heat flux, and we gave that sum's delta function a Gaussian's standard deviation of 1.1 meV, which is four spacings of the lower half of the modes. The modes have Bose–Einstein statistics, and the structure is frozen at every temperature. Anharmonicity, the long free paths of sound waves, any electrons' heat and a film's interfaces are left out.", "known_error": "It usually reads low, and it failed its check on films. For about 55 bulk oxide glasses at room temperature, it gave a median 0.8 of the measured value, and 0.65 to 1.1 for eight in ten. About a quarter of those were measured as diffusivities, which we multiplied by our own heat capacities. For 19 oxide and nitride films the median was 0.8 too, but that range was 0.5 to 1.6, and it predicted the changes between one laboratory's films no better than assuming none. In–Zn and In–Ga–Zn oxides read 0.45 to 0.75, and no oxide of Hf or Zr could be checked. Other temperatures are nearly unchecked, and the cold values can be much lower still, as Si₃N₄'s was at 100 K.", "numerical_tests": "In tests on three to fourteen oxide cells each, other k-points, a higher cutoff or HSE06 moved the value at 300 K by under 2%. Twice the atoms moved Al₂O₃'s by 2%, and SiO₂'s by −1 ± 8%. VASP's force constants, with our own sum, agreed within 3% in two cells.", "cautions": ["Some of these results are doubtful; see the notes after them."], "at_300_k_w_per_m_k": 0.826, "its_standard_error_over_the_cells": 0.01, "by_cell_at_300_k_w_per_m_k": {"1": 0.843, "2": 0.779, "3": 0.811, "4": 0.835, "5": 0.819, "6": 0.871}, "thermal_diffusivity_at_300_k_mm2_per_s": 0.332, "by_temperature_w_per_m_k": {"100 K": 0.438, "150 K": 0.589, "200 K": 0.697, "250 K": 0.773, "300 K": 0.826, "400 K": 0.892, "500 K": 0.928, "600 K": 0.95}, "notes_on_the_results": {"cautions": ["In cell 5, the Bragg reflections are near or over our limit for a glass, so there may be some crystalline order."]}}, "minimum_thermal_conductivity": {"method": "Cahill and Pohl's formula, for comparison, with the speeds of sound from Voigt's averages of VASP's r²SCAN+rVV10 elastic constants. For those a learned potential proposed how the ions follow a strain.", "known_error": "For about 75 oxides and nitrides, the value at 300 K was a median 1.0 times the measured one, and 0.7 to 1.6 for eight in ten. Such cells' Young's moduli average about a fifth under the measured ones, so the speeds are probably a tenth low.", "longitudinal_and_transverse_speeds_km_per_s": [5.18, 2.67], "at_300_k_w_per_m_k": 0.96, "at_high_temperature_w_per_m_k": 1.1}, "thermodynamics": {"method": "Our harmonic sums over the same r²SCAN+rVV10 modes of our DFT code, at constant volume.", "known_error": "They weren't checked against measurements. They leave out anharmonicity, expansion, the glass transition and the configurational entropy.", "heat_capacity_j_per_g_k": {"100 K": 0.156, "150 K": 0.232, "200 K": 0.292, "250 K": 0.336, "300 K": 0.369, "400 K": 0.41, "500 K": 0.433, "600 K": 0.447}, "vibrational_entropy_at_300_k_j_per_k_and_mole_of_atoms": 20.2, "zero_point_energy_mev_per_atom": 66.8}, "vibrations": {"method": "Our sums over the same harmonic r²SCAN+rVV10 modes and Allen–Feldman diffusivities of our DFT code, with the cells pooled. A participation ratio is 1 where all atoms share a mode's energy equally.", "known_error": "They weren't checked against measurements. In four cells of various glasses, VASP's wavenumbers agreed within about 5 cm⁻¹ (root mean square). So small a cell describes the lowest band poorly, and overstates a localised mode's participation ratio.", "columns": ["per cent of the modes", "their mean diffusivity in mm²/s", "per cent of the conductivity at 300 K", "their mean participation ratio at Γ", "per cent of the infrared intensity at Γ, by the Born charges of every cell"], "by_wavenumber_per_cm": {"0 to 50": [1.6, 0.911, 5.7, 0.15, 0.2], "50 to 100": [7.6, 0.502, 14.8, 0.24, 1.2], "100 to 150": [10.4, 0.439, 17.5, 0.3, 2.1], "150 to 200": [9.6, 0.4, 14.4, 0.37, 4.1], "200 to 250": [9.2, 0.314, 10.4, 0.38, 6.9], "250 to 300": [8.0, 0.247, 6.7, 0.38, 8.8], "300 to 350": [6.4, 0.223, 4.6, 0.32, 9.3], "350 to 400": [5.9, 0.222, 4.0, 0.29, 10.6], "400 to 450": [6.0, 0.258, 4.4, 0.28, 11.7], "450 to 500": [6.5, 0.283, 4.8, 0.29, 13.4], "500 to 550": [6.2, 0.28, 4.2, 0.28, 8.9], "550 to 600": [5.8, 0.264, 3.3, 0.25, 8.2], "600 to 650": [5.4, 0.235, 2.5, 0.23, 6.4], "650 to 700": [5.0, 0.196, 1.7, 0.19, 3.9], "700 to 750": [3.7, 0.129, 0.8, 0.13, 2.5], "750 to 800": [2.1, 0.051, 0.2, 0.06, 1.2], "800 to 850": [0.3, 0.007, 0.0, 0.02, 0.3], "850 to 900": [0.3, 0.011, 0.0, 0.02, 0.3]}}, "dielectric_response": {"method": "Perturbation theory in r²SCAN+rVV10 by our DFT code, on a shifted 2×2×2 mesh, with the ions' part from the harmonic modes at Γ. One soft mode can dominate that part in a cell, so these are medians over every cell.", "known_error": "These weren't themselves checked against measurements. In 356 oxide cells both constants were a median 2% above those of a method in VASP, whose static constant erred by about 25% against measured oxides. That one was 1.6 to 1.8 times too high for five of nine films with much La or Zr, and only 0.4 to 0.6 of the four highest measured constants, those of Nb₂O₅, SrTa₂O₆, LaLuO₃ and a bismuth borate.", "electronic_dielectric_constant": 4.42, "static_dielectric_constant": 16.3, "mean_born_charges_e": {"In": 3.39, "O": -2.1, "Sn": 4.12}}, "run_times": ["r²SCAN+rVV10 relaxation, perturbation theory with a field and Allen–Feldman sums in our DFT code, 6 runs (97 to 100 atoms): 564 to 726 s each on 16 vCPUs (AMD EPYC)."]}